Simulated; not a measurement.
{"formula": "Sr2MgBiP", "space_group": "Cmc2_1", "property": "infrared spectrum", "method": {"name": "r²SCAN+rVV10, from the harmonic vibrations at Γ and the Born charges, with the response to a field in r²SCAN", "program": "dft", "known_error": "In our tests of r²SCAN on 200 measured infrared and Raman lines of 41 crystals, half of the frequencies were within 1.6% and nine in ten within 7%, soft ones worst, but no intensity was compared with a measurement."}, "notes": ["By symmetry, the optical modes are 5A2, seen in Raman spectra alone; and 9A1 + 4B1 + 9B2, seen in both Raman and infrared spectra.", "Only a few kinds of bond are examined in naming a mode's motion, so it may also stretch others.", "The lines are at their harmonic, transverse frequencies. Stability away from Γ wasn't calculated. Intensities are areas, averaged over directions and for a mole of the formula as it's written. A relative one has the largest as 100, and is null where symmetry forbids the line. Brackets give the direction of the field that is absorbed. Only the main shares of the kinetic energy are given.", "The values leave out spin–orbit coupling.", "The remaining notes are on the crystal's structure and ground state.", "Without spin–orbit coupling, the gap in r²SCAN+rVV10 of a compound of Pb, Bi or Po can be far wider than the real one, as it is in PbTe and Bi₂Te₃.", "With spin–orbit coupling a gap in r²SCAN+rVV10 is usually too narrow, so it needn't be nearer the real one than the gap without."], "values": {"infrared_active_lines": 22, "strongest_line_cm-1": 194, "its_intensity_km_per_mol": 436, "total_intensity_km_per_mol": 1906, "highest_polar_longitudinal_frequency_cm-1": 298, "lines": [{"frequency_cm-1": 53, "symmetry": "B2 (∥ b)", "relative_intensity": 0, "raman_active": true, "kinetic_energy": "Bi 83%, Sr 16%"}, {"frequency_cm-1": 58, "symmetry": "A2", "relative_intensity": null, "raman_active": true, "kinetic_energy": "Bi 60%, Sr 39%"}, {"frequency_cm-1": 68, "symmetry": "A1 (∥ c)", "relative_intensity": 2, "raman_active": true, "kinetic_energy": "Bi 72%, Sr 24%"}, {"frequency_cm-1": 71, "symmetry": "A1 (∥ c)", "relative_intensity": 10, "raman_active": true, "kinetic_energy": "Sr 61%, Bi 37%"}, {"frequency_cm-1": 71, "symmetry": "B1 (∥ a)", "relative_intensity": 3, "raman_active": true, "kinetic_energy": "Sr 92%"}, {"frequency_cm-1": 84, "symmetry": "A2", "relative_intensity": null, "raman_active": true, "kinetic_energy": "Sr 67%, Bi 30%"}, {"frequency_cm-1": 90, "symmetry": "B2 (∥ b)", "relative_intensity": 0, "raman_active": true, "kinetic_energy": "Sr 81%, Bi 17%"}, {"frequency_cm-1": 92, "symmetry": "A1 (∥ c)", "relative_intensity": 0, "raman_active": true, "kinetic_energy": "Sr 76%"}, {"frequency_cm-1": 98, "symmetry": "B1 (∥ a)", "relative_intensity": 13, "raman_active": true, "kinetic_energy": "Sr 48%, Bi 48%"}, {"frequency_cm-1": 105, "symmetry": "A2", "relative_intensity": null, "raman_active": true, "kinetic_energy": "Sr 92%"}, {"frequency_cm-1": 109, "symmetry": "B2 (∥ b)", "relative_intensity": 31, "raman_active": true, "kinetic_energy": "Sr 61%, Bi 39%"}, {"frequency_cm-1": 109, "symmetry": "A1 (∥ c)", "relative_intensity": 6, "raman_active": true, "kinetic_energy": "Sr 83%"}, {"frequency_cm-1": 128, "symmetry": "A1 (∥ c)", "relative_intensity": 2, "raman_active": true, "kinetic_energy": "Sr 79%, Bi 15%"}, {"frequency_cm-1": 130, "symmetry": "B2 (∥ b)", "relative_intensity": 20, "raman_active": true, "kinetic_energy": "Sr 73%"}, {"frequency_cm-1": 136, "symmetry": "B2 (∥ b)", "relative_intensity": 0, "raman_active": true, "kinetic_energy": "Sr 56%, Mg 29%"}, {"frequency_cm-1": 141, "symmetry": "A1 (∥ c)", "relative_intensity": 3, "raman_active": true, "kinetic_energy": "Mg 69%, Sr 22%"}, {"frequency_cm-1": 182, "symmetry": "B2 (∥ b)", "relative_intensity": 25, "raman_active": true, "kinetic_energy": "P 42%, Sr 37%, Mg 19%"}, {"frequency_cm-1": 191, "symmetry": "A1 (∥ c)", "relative_intensity": 0, "raman_active": true, "kinetic_energy": "P 94%"}, {"frequency_cm-1": 194, "symmetry": "B1 (∥ a)", "relative_intensity": 100, "raman_active": true, "kinetic_energy": "P 81%, Sr 18%"}, {"frequency_cm-1": 194, "symmetry": "A2", "relative_intensity": null, "raman_active": true, "kinetic_energy": "P 99%"}, {"frequency_cm-1": 207, "symmetry": "A1 (∥ c)", "relative_intensity": 67, "raman_active": true, "kinetic_energy": "P 58%, Mg 30%", "motion": "stretches Mg–P"}, {"frequency_cm-1": 208, "symmetry": "B2 (∥ b)", "relative_intensity": 11, "raman_active": true, "kinetic_energy": "Mg 37%, Sr 33%, P 28%"}, {"frequency_cm-1": 244, "symmetry": "B2 (∥ b)", "relative_intensity": 34, "raman_active": true, "kinetic_energy": "Mg 54%, P 42%"}, {"frequency_cm-1": 272, "symmetry": "A1 (∥ c)", "relative_intensity": 42, "raman_active": true, "kinetic_energy": "Mg 75%, P 20%", "motion": "stretches Mg–P"}, {"frequency_cm-1": 272, "symmetry": "B2 (∥ b)", "relative_intensity": 17, "raman_active": true, "kinetic_energy": "P 59%, Mg 40%", "motion": "stretches Mg–P"}, {"frequency_cm-1": 275, "symmetry": "A2", "relative_intensity": null, "raman_active": true, "kinetic_energy": "Mg 96%"}, {"frequency_cm-1": 276, "symmetry": "B1 (∥ a)", "relative_intensity": 49, "raman_active": true, "kinetic_energy": "Mg 92%"}]}, "structure": {"cell": {"a": 4.61, "b": 17.966, "c": 7.291}, "sites": [["Sr", "4a", 0, 0.0229, 0], ["Sr", "4a", 0, 0.1892, 0.281], ["Mg", "4a", 0, 0.4083, 0.1446], ["Bi", "4a", 0, 0.1749, 0.7556], ["P", "4a", 0, 0.4453, 0.7905]], "relaxed_in": "r²SCAN+rVV10", "starting_structure": "a calculated one from the Open Quantum Materials Database"}, "ground_state": {"method": "r²SCAN+rVV10", "program": "dft", "energy_above_hull_meV_per_atom": 68, "magnetic_order": "none"}, "notes_on_the_results": {"notes": ["The Born charges, as means over directions and each element's atoms, are 2.26 for Sr, 1.64 for Mg, −2.74 for Bi and −3.42 for P. A line's dipole needn't follow from the mean Born charges, since their principal values run from 1.66 to 2.98 for Sr."]}, "run_times": {"this_property": ["r²SCAN+rVV10 finite-difference Γ-point phonons with their ground state (10 atoms, 120 k-points): 6.8 min on 16 vCPUs (Intel Xeon).", "r²SCAN DFPT permittivity and Born charges with their ground state (10 atoms, 120 k-points, further k-points of its own for the field's response): 64 s on 16 vCPUs (Intel Xeon).", "Together these used 2.1 vCPU-hours."]}}